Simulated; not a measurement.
{"formula": "Ca2Ag4InGa3", "space_group": "P-4m2", "property": "optical response and colour of a metal", "method": {"name": "r²SCAN", "program": "dft", "known_error": "In our tests on 21 metals, its reflectance near 633 nm missed the measured one by 4 percentage points in the median, but by 19 to 28 in copper, TiN and AuAl₂, and in an earlier test by 38 in VN."}, "notes": ["The spectrum is that of independent particles, without local fields or spin–orbit coupling. The free electrons' damping isn't calculated, but taken as 0.1 eV. The transitions between bands are smeared by 0.1 eV, and their lifetimes, which would smooth peaks and dips, are left out.", "A reflectance is a flat surface's at normal incidence, and the colour is that of its mirror reflection in daylight. They and ε are means over polarisations. The film is free-standing and has that mean ε, and the sunlight is AM1.5G. The sphere is far smaller than the wavelength, and a value for a range is a mean over photon energy.", "r²SCAN puts the filled d bands of Ag too high, so any transitions from them begin too low, in a true metal by some tenths of an eV.", "The lowest plasmon is taken as the first energy at which ε₁ rises through zero with an ε₂ under 2, or under 5 if that zero is sharp. The strongest peak of energy loss can lie far higher. Over 8 eV ε₁ often grazes zero, so the plasmon can be many eV wide, and another zero could have counted. Its energy hasn't been tested against measurement."], "values": {"unscreened_plasma_energy_of_free_electrons_eV": 6.11, "least_unscreened_plasma_energy_over_polarisations_eV": 5.42, "polarisation_of_plasmon_and_onset": "across c", "lowest_plasmon_eV": 10.96, "interband_onset_eV": null, "reflectance_percent": {"450 nm": 59, "550 nm": 76, "633 nm": 77, "650 nm": 76}, "permittivity_at_633_nm": {"ε1": -17, "ε2": 12}, "interband_ε2": {"0.5 eV": 69, "0.75 eV": 41, "1 eV": 23, "1.25 eV": 17, "1.5 eV": 17, "2 eV": 11, "3 eV": 5.3, "5 eV": 4.6}, "plasmonic_quality_−ε1/ε2_at_633_nm": 1.4, "colour_CIELAB": {"L*": 90, "a*": -5, "b*": 13, "C*": 14}, "sunlight_absorbed_by_an_opaque_piece_percent": 25, "daylight_through_a_10_nm_film_percent": 38, "width_of_hyperbolic_range_eV": 0.0, "absorption_of_a_small_sphere_in_water_um2_per_um3": {"400 to 700 nm": 31, "700 to 1350 nm": 3.7}, "mean_interband_ε2_from_800_to_2500_nm": 30}, "structure": {"cell": {"a": 4.342, "c": 11.33}, "sites": [["Ca", "2g", 0, 0.5, 0.2405], ["Ag", "1a", 0, 0, 0], ["Ag", "1b", 0.5, 0.5, 0], ["Ag", "2g", 0, 0.5, 0.6486], ["In", "1c", 0.5, 0.5, 0.5], ["Ga", "1d", 0, 0, 0.5], ["Ga", "2g", 0, 0.5, 0.8708]], "relaxed_in": "r²SCAN", "starting_structure": "a calculated one from the Alexandria database"}, "ground_state": {"method": "r²SCAN", "program": "dft", "energy_above_hull_meV_per_atom": 74, "magnetic_order": "none"}, "notes_on_the_results": {"notes": ["The free electrons' plasma energy is 6.11 eV (6.4 across c and 5.4 along c). The plasmon is given for light polarised across c, where the crystal conducts best. With the transitions between bands, the lowest plasmon lies at 10.96 eV, where that polarisation's ε₁ rises through zero and ε₂, with the free electrons' part, is 0.90.", "Up to 8 eV, the mean ε₂ of the transitions between bands has a local peak of 7.3 at 3.6 eV. For light polarised across c, the ε₂ of the transitions between bands is already over 1 at 0.3 eV, the lowest energy that is looked at, so no onset is given. A clear window, in which it stays under 1 just above the plasmon, is looked for only where the plasmon lies under 5 eV.", "Between 0.5 and 5 eV, a small sphere of it in water absorbs with its most prominent peak at 2.76 eV, where its cross-section for each volume is 61 μm² per μm³ and ε is −2.7 + 3.7i for the polarisation that absorbs most. By 5 eV that cross-section has risen further, to 97. The sphere's plasmon needs ε₁ near −3.5 and a small ε₂.", "From 3.00 eV to 3.45 eV, ε₁ is negative for one polarisation and positive for another. But to count as hyperbolic it has to be larger in size than ε₂ in both, and no such range is 0.05 eV wide. Within that stretch it comes nearest at 3.32 eV, where ε is −2.7 + 6.2i across c and 0.74 + 8.1i along c."]}, "run_times": {"this_property": ["r²SCAN single point with independent-particle optics (10 atoms, 294 k-points, 147-point k-mesh for the optics, 149 bands, k·p interpolation between the k-points): 94 s on 4 vCPUs (AMD EPYC)."]}}